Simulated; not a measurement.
{"formula": "KNaLaNbO5", "space_group": "P4/nmm", "property": "relaxed structure and formation energy", "method": {"name": "r²SCAN", "program": "dft", "known_error": "On oxides and halides in our tests, it missed measured formation enthalpies by 0.07 eV per atom and volumes by 1% on average. Its competing phases and elements may have used one too. Put on one zero, their energies agreed within 0.13 meV per atom in nine of ten, but about one magnetic run in fifty ended in another state."}, "notes": ["A learned potential took the relaxation's first steps, and DFT finished it. No distortion of lower symmetry was looked for, except any that an order of spins or orbitals brings, so the crystal may be unstable against one.", "The hull is built from a list of measured and predicted phases of these elements, in the same method. Most of those were relaxed by a learned potential and then loosely by DFT, which in a few left the potential's cell as it was.", "In our tests the cohesive energies of 22 transition metals missed by 0.4 eV per atom on average, and a compound carries its elements' errors in proportion.", "A label such as O1 counts that element's sites, in the structure's order.", "Our list of phases has no other structure of this formula, so none was compared.", "In a wide-gap oxide of Ti, V, Nb, Ta, Mo or W, the gap in r²SCAN is typically 0 to 15% below the measured edge of absorption, by our tests."], "structure": {"origin_choice": 2, "cell": {"a": 5.796, "c": 8.271}, "sites": [["K", "2a", 0.75, 0.25, 0], ["Na", "2c", 0.25, 0.25, 0.2413], ["La", "2b", 0.75, 0.25, 0.5], ["Nb", "2c", 0.25, 0.25, 0.747], ["O", "2c", 0.25, 0.25, 0.9686], ["O", "8j", 0.0216, 0.0216, 0.6762]], "relaxed_in": "r²SCAN", "before_relaxation": {"source": "a measured one from the Crystallography Open Database", "space_group": "P4/nmm", "origin_choice": 2, "cell": {"a": 5.813, "c": 8.28}, "sites": [["K", "2a", 0.75, 0.25, 0], ["Na", "2c", 0.25, 0.25, 0.241], ["La", "2b", 0.75, 0.25, 0.5], ["Nb", "2c", 0.25, 0.25, 0.7462], ["O", "2c", 0.25, 0.25, 0.9671], ["O", "8j", 0.0226, 0.0226, 0.676]]}}, "values": {"formation_energy_eV_per_atom": -2.93, "energy_above_hull_meV_per_atom": 0, "cohesive_energy_eV_per_atom": 5.87, "band_gap_eV": 4.05, "gap_is_direct": false, "least_direct_gap_eV": 4.11, "density_g_per_cm3": 4.47, "volume_Å3_per_atom": 15.43, "magnetic_order": "none", "dimensions_of_bonding": 3, "is_polar": false, "nearest_neighbours_Å": {"Nb–O": 1.83, "Na–O": 2.25, "La–O": 2.52, "K–O": 2.91}, "neighbours": {"K": "12 O (4 at 2.91 and 8 at 3.38 Å) [distorted KO₁₂ cuboctahedron]", "Na": "5 O (1 at 2.25 and 4 at 2.33 Å) [NaO₅ square pyramid]", "La": "8 O at 2.52 Å [LaO₈ cube]", "Nb": "5 O (1 at 1.83 and 4 at 1.96 Å) [NbO₅ square pyramid]", "O1": "1 Nb at 1.83 Å, 1 Na at 2.25 Å and 4 K at 2.91 Å", "O2": "1 Nb at 1.96 Å, 1 Na at 2.33 Å, 2 La at 2.52 Å and 2 K at 3.38 Å"}, "shortest_distances_of_other_pairs_Å": {"K–Na": 3.52, "La–Nb": 3.55, "K–Nb": 3.57, "Na–La": 3.6}, "lowest_mixture_of_other_formulas": [{"formula": "KLa2NbO6", "space_group": "C2/m", "share_of_atoms": 0.556, "formation_energy_eV_per_atom": -3.294, "structure_is_from": "the Materials Project"}, {"formula": "Na3NbO4", "space_group": "C2/m", "share_of_atoms": 0.296, "formation_energy_eV_per_atom": -2.438, "structure_is_from": "the Materials Project"}, {"formula": "K3NbO4", "space_group": "P-1", "share_of_atoms": 0.148, "formation_energy_eV_per_atom": -2.393, "structure_is_by_analogy": true}], "energy_above_that_mixture_meV_per_atom": -23}, "measured": ["Measured at an unlisted temperature: a = 5.813 Å and c = 8.280 Å (Liao and Tsai, Crystal Growth and Design 2, 83, 2002; COD 4513623). The relaxed volume is 0.7% smaller. In the measured cell, the relaxed fractional coordinates put every atom within 0.02 Å of its measured place.", "Measured: volume 15.55 Å³/atom (diffraction)."], "notes_on_the_results": {"notes": ["Through its 5 O, Na shares edges with 4 La, and corners with 5 Nb. Through its 8 O, La shares edges with 4 Na, 4 La and 4 Nb. Through its 5 O, Nb shares edges with 4 La, and corners with 5 Na. That count leaves out K.", "The formation energy is relative to bcc K, bcc Na, double hcp La, bcc Nb and O₂ molecules.", "The relaxed crystal is itself among the listed phases, one from the Materials Project, and the Materials Project or the COD lists a sample in its space group.", "No moments survive from a start with parallel spins.", "The band gap is indirect, from R to Z. The least direct gap lies at Z."]}, "run_times": {"relaxation_and_ground_state": ["r²SCAN single point, 2 runs (18 atoms): 11 s (36 k-points, spin-polarised) and 14 s (150 k-points) on 4 vCPUs (Intel Xeon 6975P-C).", "r²SCAN relaxation (18 atoms, 36 k-points, 5 steps): 34 s on 4 vCPUs (AMD EPYC 7R43).", "r²SCAN single point with band energies, 2 runs (18 atoms, 36 k-points): 26 s (bands at 66 k-points) and 27 s (bands at 40 k-points) on 4 vCPUs (Intel Xeon).", "r²SCAN single point with band energies (18 atoms, 36 k-points, bands at 18 k-points): 4 s on 16 vCPUs (AMD EPYC).", "Together these used 8.5 vCPU-minutes."]}}